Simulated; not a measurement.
{"formula": "C10H24Br3HgN", "space_group": "P-1", "property": "electric field gradients and quadrupole couplings", "method": {"name": "r²SCAN+rVV10", "program": "dft", "known_error": "These runs use's own PAW data, which differ from the ground state's."}, "notes": ["The gradients are for atoms at rest. Vzz is the tensor's principal value of largest size. A coupling is the size of eQVzz/h, for the isotope's tabulated quadrupole moment Q (Stone, IAEA, INDC(NDS)-0833, 2021). A site's number counts its element's sites in the structure's order.", "Spin–orbit coupling is left out, which can move the gradients at and beside Hg. In our tests it moved some heavy elements' by next to nothing, and Bi's in Bi₂Se₃ by over half.", "We haven't compared a gradient at Hg with measurement, so the known error doesn't cover it.", "Our tests had no ²H, and no ¹⁴N in a molecule. Where water or a CH₃, NH₃ or NH₄ group turns, a measured coupling is an average, and can be far smaller.", "The remaining notes are on the crystal's structure and ground state.", "In a crystal of molecules, the gap in r²SCAN+rVV10 was typically 35 to 45% narrower than by G₀W₀ in our tests."], "caution": "Some of these results are doubtful; see the notes after them.", "structure": {"cell": {"a": 7.531, "b": 10.253, "c": 11.19, "alpha": 75.94, "beta": 70.35, "gamma": 84.98}, "sites": [["N", "2i", 0.07, 0.1849, 0.1988], ["H", "2i", -0.0017, 0.7905, 0.2589], ["H", "2i", -0.0012, 0.3399, 0.2996], ["H", "2i", 0.054, 0.3933, 0.8387], ["H", "2i", 0.0452, 0.9742, 0.6428], ["H", "2i", 0.0907, 0.6549, 0.8692], ["H", "2i", 0.0838, 0.1533, 0.9491], ["H", "2i", 0.0321, 0.1482, 0.4722], ["H", "2i", 0.1172, 0.9666, 0.7777], ["H", "2i", 0.1386, 0.6479, 0.2899], ["H", "2i", 0.1562, 0.8449, 0.9531], ["H", "2i", 0.148, 0.3441, 0.0335], ["H", "2i", 0.1868, 0.6088, 0.0693], ["H", "2i", 0.2054, 0.2688, 0.4369], ["H", "2i", 0.1877, 0.0377, 0.0936], ["H", "2i", 0.2424, 0.7898, 0.168], ["H", "2i", 0.2572, 0.7757, 0.5899], ["H", "2i", 0.2385, 0.3323, 0.2081], ["H", "2i", 0.2466, 0.0207, 0.2355], ["H", "2i", 0.3313, 0.7699, 0.7252], ["H", "2i", 0.2701, 0.1203, 0.3793], ["H", "2i", 0.3782, 0.9124, 0.5944], ["H", "2i", 0.4137, 0.2332, 0.9815], ["H", "2i", 0.4708, 0.2149, 0.126], ["H", "2i", 0.4784, 0.9158, 0.9572], ["Hg", "2i", 0.4609, 0.3887, 0.6708], ["C", "2i", 0.0302, 0.7826, 0.0052], ["C", "2i", 0.0238, 0.281, 0.0867], ["C", "2i", 0.0697, 0.672, 0.1128], ["C", "2i", 0.0948, 0.9061, 0.7164], ["C", "2i", 0.115, 0.7286, 0.2128], ["C", "2i", 0.1182, 0.2718, 0.2755], ["C", "2i", 0.1586, 0.1957, 0.3974], ["C", "2i", 0.2333, 0.0931, 0.1498], ["C", "2i", 0.2739, 0.8351, 0.654], ["C", "2i", 0.4188, 0.1625, 0.0704], ["Br", "2i", 0.2267, 0.508, 0.5338], ["Br", "2i", 0.4441, 0.5127, 0.8479], ["Br", "2i", 0.4385, 0.1323, 0.7145]], "relaxed_in": "r²SCAN+rVV10", "starting_structure": "a measured one from the Crystallography Open Database"}, "values": {"sites": {"N": {"Vzz_1e21_V_per_m2": -0.164, "asymmetry": 0.65, "isotope": "14N", "quadrupole_coupling_size_MHz": 0.081, "highest_NQR_line_MHz": 0.074}, "H1": {"Vzz_1e21_V_per_m2": 2.66, "asymmetry": 0.02, "isotope": "2H", "quadrupole_coupling_size_MHz": 0.184, "highest_NQR_line_MHz": 0.139}, "H2": {"Vzz_1e21_V_per_m2": 2.53, "asymmetry": 0.08, "isotope": "2H", "quadrupole_coupling_size_MHz": 0.175, "highest_NQR_line_MHz": 0.134}, "H3": {"Vzz_1e21_V_per_m2": 2.59, "asymmetry": 0.03, "isotope": "2H", "quadrupole_coupling_size_MHz": 0.179, "highest_NQR_line_MHz": 0.136}, "H4": {"Vzz_1e21_V_per_m2": 2.63, "asymmetry": 0.08, "isotope": "2H", "quadrupole_coupling_size_MHz": 0.182, "highest_NQR_line_MHz": 0.14}, "H5": {"Vzz_1e21_V_per_m2": 2.5, "asymmetry": 0.08, "isotope": "2H", "quadrupole_coupling_size_MHz": 0.172, "highest_NQR_line_MHz": 0.133}, "H6": {"Vzz_1e21_V_per_m2": 2.57, "asymmetry": 0.03, "isotope": "2H", "quadrupole_coupling_size_MHz": 0.177, "highest_NQR_line_MHz": 0.134}, "H7": {"Vzz_1e21_V_per_m2": 2.7, "asymmetry": 0.04, "isotope": "2H", "quadrupole_coupling_size_MHz": 0.187, "highest_NQR_line_MHz": 0.142}, "H8": {"Vzz_1e21_V_per_m2": 2.57, "asymmetry": 0.07, "isotope": "2H", "quadrupole_coupling_size_MHz": 0.178, "highest_NQR_line_MHz": 0.136}, "H9": {"Vzz_1e21_V_per_m2": 2.68, "asymmetry": 0.03, "isotope": "2H", "quadrupole_coupling_size_MHz": 0.185, "highest_NQR_line_MHz": 0.14}, "H10": {"Vzz_1e21_V_per_m2": 2.6, "asymmetry": 0.03, "isotope": "2H", "quadrupole_coupling_size_MHz": 0.18, "highest_NQR_line_MHz": 0.136}, "H11": {"Vzz_1e21_V_per_m2": 2.48, "asymmetry": 0.09, "isotope": "2H", "quadrupole_coupling_size_MHz": 0.171, "highest_NQR_line_MHz": 0.132}, "H12": {"Vzz_1e21_V_per_m2": 2.57, "asymmetry": 0.02, "isotope": "2H", "quadrupole_coupling_size_MHz": 0.177, "highest_NQR_line_MHz": 0.134}, "H13": {"Vzz_1e21_V_per_m2": 2.61, "asymmetry": 0.03, "isotope": "2H", "quadrupole_coupling_size_MHz": 0.18, "highest_NQR_line_MHz": 0.137}, "H14": {"Vzz_1e21_V_per_m2": 2.61, "asymmetry": 0.09, "isotope": "2H", "quadrupole_coupling_size_MHz": 0.18, "highest_NQR_line_MHz": 0.139}, "H15": {"Vzz_1e21_V_per_m2": 2.69, "asymmetry": 0.02, "isotope": "2H", "quadrupole_coupling_size_MHz": 0.186, "highest_NQR_line_MHz": 0.141}, "H16": {"Vzz_1e21_V_per_m2": 2.65, "asymmetry": 0.04, "isotope": "2H", "quadrupole_coupling_size_MHz": 0.183, "highest_NQR_line_MHz": 0.139}, "H17": {"Vzz_1e21_V_per_m2": 2.52, "asymmetry": 0.08, "isotope": "2H", "quadrupole_coupling_size_MHz": 0.174, "highest_NQR_line_MHz": 0.134}, "H18": {"Vzz_1e21_V_per_m2": 2.55, "asymmetry": 0.07, "isotope": "2H", "quadrupole_coupling_size_MHz": 0.176, "highest_NQR_line_MHz": 0.135}, "H19": {"Vzz_1e21_V_per_m2": 2.64, "asymmetry": 0.04, "isotope": "2H", "quadrupole_coupling_size_MHz": 0.183, "highest_NQR_line_MHz": 0.139}, "H20": {"Vzz_1e21_V_per_m2": 2.66, "asymmetry": 0.04, "isotope": "2H", "quadrupole_coupling_size_MHz": 0.184, "highest_NQR_line_MHz": 0.14}, "H21": {"Vzz_1e21_V_per_m2": 2.7, "asymmetry": 0.04, "isotope": "2H", "quadrupole_coupling_size_MHz": 0.186, "highest_NQR_line_MHz": 0.142}, "H22": {"Vzz_1e21_V_per_m2": 2.66, "asymmetry": 0.05, "isotope": "2H", "quadrupole_coupling_size_MHz": 0.183, "highest_NQR_line_MHz": 0.14}, "H23": {"Vzz_1e21_V_per_m2": 2.66, "asymmetry": 0.04, "isotope": "2H", "quadrupole_coupling_size_MHz": 0.184, "highest_NQR_line_MHz": 0.14}, "H24": {"Vzz_1e21_V_per_m2": 2.72, "asymmetry": 0.04, "isotope": "2H", "quadrupole_coupling_size_MHz": 0.188, "highest_NQR_line_MHz": 0.143}, "Hg": {"Vzz_1e21_V_per_m2": 19.8, "asymmetry": 0.96, "Vzz_axis": "at 88° to its shortest bond (to Br)", "isotope": "201Hg", "quadrupole_coupling_size_MHz": 185, "highest_NQR_line_MHz": 106}, "C1": {"Vzz_1e21_V_per_m2": 0.76, "asymmetry": 0.57}, "C2": {"Vzz_1e21_V_per_m2": 4.13, "asymmetry": 0.2}, "C3": {"Vzz_1e21_V_per_m2": 0.87, "asymmetry": 0.83}, "C4": {"Vzz_1e21_V_per_m2": 3.96, "asymmetry": 0.13}, "C5": {"Vzz_1e21_V_per_m2": 0.62, "asymmetry": 0.48}, "C6": {"Vzz_1e21_V_per_m2": 4.21, "asymmetry": 0.25}, "C7": {"Vzz_1e21_V_per_m2": 0.94, "asymmetry": 0.57}, "C8": {"Vzz_1e21_V_per_m2": 3.95, "asymmetry": 0.16}, "C9": {"Vzz_1e21_V_per_m2": 1.13, "asymmetry": 0.07}, "C10": {"Vzz_1e21_V_per_m2": 1.05, "asymmetry": 0.29}, "Br1": {"Vzz_1e21_V_per_m2": -22.5, "asymmetry": 0.28, "isotope": "79Br", "quadrupole_coupling_size_MHz": 168, "highest_NQR_line_MHz": 84.9}, "Br2": {"Vzz_1e21_V_per_m2": 36.8, "asymmetry": 0.05, "isotope": "79Br", "quadrupole_coupling_size_MHz": 275, "highest_NQR_line_MHz": 138}, "Br3": {"Vzz_1e21_V_per_m2": 37.1, "asymmetry": 0.07, "isotope": "79Br", "quadrupole_coupling_size_MHz": 277, "highest_NQR_line_MHz": 138}}}, "ground_state": {"method": "r²SCAN+rVV10", "program": "dft", "energy_above_hull_meV_per_atom": 62, "magnetic_order": "none"}, "notes_on_the_results": {"notes": ["Where the asymmetry is near 1, Vzz's sign and axis say little."]}, "run_times": {"this_property": ["r²SCAN+rVV10 single point with electric field gradients (78 atoms, 60 k-points): 2.0 min on 4 vCPUs (Intel Xeon)."]}}